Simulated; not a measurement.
{"material": "PtBi₂ on 6H-SiC(000-1)", "family": "contacts to silicon carbide", "design": {"semiconductor": "6H-SiC", "face": "(000-1)", "contact": "PtBi2"}, "name": "PtBi₂ on 6H-SiC(000-1)", "semiconductor": "6H-SiC", "semiconductor_face": "(000-1)", "contact": "PtBi2", "contact_structure": "relaxed from COD 9012345", "contact_space_group": "Pa-3", "spin": "none, so any magnetic order is left out", "terminating_element": null, "segregated_element": null, "method": "Periodic cells of alternating semiconductor and contact, each with two interfaces and its own orientation of the contact, which takes the strain. The learned potential PET-MAD chose each cell's endings and arrangement. Our DFT code then relaxed all but the semiconductor's middle in r²SCAN (PAW, 480 eV). A barrier joins r²SCAN's Fermi level to the bulk's HSE06 band edges through the electrostatic potential in that middle, with spin–orbit coupling in the valence edge. It is the named face's, and the interface energy is the mean of that face's and the opposite one's. The interface energy is against the bulk semiconductor and the strained contact, whose strain energy is the learned potential's, at the chemical potentials given, which are in the middle of any range that is left free, and against the pure element for any added atoms. That with no reservoir has each cell at the potentials that favour it least, of those that the two crystals allow. A relaxation has settled once its forces are under 0.12 eV/Å and the next step promises under 0.03 eV, or once they are under 0.35 eV/Å and two steps have gained under 0.03 eV.", "check_against_measurements": {"summary": "This method failed its comparison with measurements on such contacts. Against 8 published barriers of cleanly laid or reacted contacts on bare 6H-SiC, it was 0.39 eV off (root mean square), and 0.18 eV too high on average. Seven more, on oxygen-covered 3C-SiC, were 0.71 eV too low. Over all 15, the difference between two contacts was 0.51 eV off, which is worse than the 0.41 eV of predicting none, and had the right sign in only 12 of 23 pairs that differ by 0.2 eV or more. Most compounds, and interface energies, are unchecked. The calculated gaps are 0.11 to 0.14 eV under the measured ones in Hara's thesis (Kyoto University). So these values are this method's, and aren't known to be a real contact's.", "properties": {}}, "notes": ["with one cell, the barrier is that of the arrangement found, and another search could give a different one", "on this polar face the barrier is rough, as the potential's slope in the semiconductor's middle is followed in a straight line to the face", "every interface is clean and at 0 K; the search lets the outer 3 to 4 Å of each crystal mix, which for a reactive metal can take up most or all of the contact, as that may be only 11 Å thick", "the search is short and can miss the lowest arrangement, and the barriers have no image lowering or band bending", "the k-mesh is shifted to leave out the zone's centre, so states at a band's very edge aren't sampled; a negative barrier means that the Fermi level lies in the band, and its size is rough", "VASP supplied the band edges' small steps from the k-mesh to the true extrema, and the spin–orbit shift", "the search could add or remove outer atoms, so the element that meets the contact needn't be the one that usually ends this face"], "electron_barrier_eV": 1.38, "hole_barrier_eV": 1.53, "hse06_band_gap_eV": 2.91, "interface_energy_J_per_m2": 1.39, "interface_energy_with_no_reservoir_J_per_m2": 1.96, "values_are": "means over the cells", "cells_without_a_result": 0, "barrier_standard_error_eV": 0.27, "barrier_standard_error_is": "from the 0.27 eV by which such a contact's cells usually scatter", "chemical_potentials_against_the_elements_eV": {"Si": -0.36, "C": -0.36, "Pt": -0.4, "Bi": -0.2}, "cells": [{"contact_face": "(111)", "contact_strains_percent": [-3.6, -3.6], "area_angstrom2": 73.8, "formula": "C72Bi26Pt19Si80", "electron_barrier_eV": 1.38, "hole_barrier_eV": 1.53, "interface_energy_J_per_m2": 1.39, "rough_electron_barrier_at_the_opposite_face_eV": 1.38, "k_mesh": [4, 4, 1], "largest_force_eV_per_angstrom": 0.058, "relaxation_settled": true, "thickest_mixed_layer_angstrom": 0.1, "contact_atoms": 45, "contact_atoms_over_3.6_angstrom_from_the_semiconductors": 28, "structure_from_the_learned_potential": {"lattice_angstrom": [[9.23, 0.0, 0.0], [4.615, 7.993, 0.0], [3.838, 1.222, 37.158]], "species": ["Bi", "Bi", "Bi", "Bi", "Bi", "Bi", "Bi", "Bi", "Pt", "Pt", "Pt", "Pt", "Pt", "Pt", "Si", "Si", "Si", "Si", "Si", "Si", "Si", "Si", "Si", "C", "C", "C", "C", "C", "C", "C", "C", "C", "Si", "Si", "Si", "Si", "Si", "Si", "Si", "Si", "Si", "C", "C", "C", "C", "C", "C", "C", "C", "C", "Si", "Si", "Si", "Si", "Si", "Si", "Si", "Si", "Si", "C", "C", "C", "C", "C", "C", "C", "C", "C", "Si", "Si", "Si", "Si", "Si", "Si", "Si", "Si", "Si", "C", "C", "C", "C", "C", "C", "C", "C", "C", "Si", "Si", "Si", "Si", "Si", "Si", "Si", "Si", "Si", "C", "C", "C", "C", "C", "C", "C", "C", "C", "Si", "Si", "Si", "Si", "Si", "Si", "Si", "Si", "Si", "C", "C", "C", "C", "C", "C", "C", "C", "C", "Si", "Si", "Si", "Si", "Si", "Si", "Si", "Si", "Si", "C", "C", "C", "C", "C", "C", "C", "C", "C", "Si", "Si", "Si", "Si", "Si", "Si", "Si", "Si", "Si", "C", "C", "C", "C", "C", "C", "C", "C", "C", "Si", "Si", "Si", "Si", "Si", "Si", "Si", "Pt", "Si", "Pt", "Pt", "Pt", "Pt", "Bi", "Bi", "Bi", "Bi", "Bi", "Bi", "Bi", "Bi", "Bi", "Pt", "Pt", "Pt", "Pt", "Bi", "Bi", "Bi", "Bi", "Bi", "Bi", "Bi", "Bi", "Pt", "Pt", "Pt", "Pt", "Bi"], "cartesian_positions_angstrom": [[9.391, 1.018, -15.554], [3.703, 3.26, -15.421], [6.534, 6.357, -15.42], [4.963, 0.324, -15.408], [9.273, 4.349, -14.45], [12.101, 6.799, -13.028], [6.542, 2.308, -13.001], [2.936, 1.28, -12.86], [9.354, 1.906, -12.859], [9.246, 6.931, -12.818], [5.704, 7.237, -12.727], [11.311, 4.11, -12.734], [4.698, 4.519, -12.709], [7.29, 5.025, -12.685], [9.245, 1.788, -10.501], [9.231, 7.081, -10.473], [10.794, 4.416, -10.458], [6.111, 7.125, -10.423], [7.668, 4.489, -10.427], [4.621, 4.44, -10.403], [6.174, 1.794, -10.351], [12.295, 7.093, -10.336], [3.087, 1.753, -10.27], [9.218, 3.573, -9.83], [7.711, 0.888, -9.782], [10.758, 6.191, -9.776], [7.669, 6.256, -9.769], [4.649, 0.868, -9.764], [4.602, 6.209, -9.738], [3.093, 3.541, -9.741], [1.518, 0.899, -9.735], [6.158, 3.567, -9.742], [9.227, 3.56, -7.913], [10.763, 6.207, -7.881], [7.703, 0.889, -7.878], [7.686, 6.23, -7.88], [1.528, 0.893, -7.858], [4.614, 6.214, -7.853], [4.628, 0.88, -7.864], [6.156, 3.56, -7.859], [3.079, 3.555, -7.851], [9.221, 5.329, -7.262], [7.699, 2.667, -7.261], [10.78, 7.986, -7.255], [10.76, 2.674, -7.254], [3.077, 0.008, -7.247], [12.302, 5.328, -7.241], [4.62, 2.661, -7.244], [6.155, 5.335, -7.241], [4.613, 7.991, -7.239], [-0.0, 0.001, -5.347], [1.534, 2.669, -5.355], [3.076, 5.33, -5.347], [3.078, 0.002, -5.351], [4.618, 2.663, -5.348], [6.156, 5.331, -5.349], [6.158, -0.002, -5.354], [7.697, 2.666, -5.358], [9.228, 5.328, -5.36], [7.692, 0.89, -4.72], [9.229, 3.555, -4.721], [10.766, 6.216, -4.721], [1.538, 0.891, -4.721], [3.077, 3.551, -4.72], [4.615, 6.217, -4.717], [4.618, 0.886, -4.72], [6.157, 3.553, -4.721], [7.693, 6.219, -4.72], [7.692, 0.888, -2.831], [9.23, 3.553, -2.831], [10.768, 6.217, -2.831], [1.538, 0.888, -2.831], [3.077, 3.553, -2.831], [4.615, 6.217, -2.831], [4.615, 0.888, -2.831], [6.153, 3.553, -2.831], [7.692, 6.217, -2.831], [6.153, 1.776, -2.204], [7.692, 4.441, -2.204], [9.23, 7.105, -2.204], [9.23, 1.776, -2.204], [10.768, 4.441, -2.204], [12.307, 7.105, -2.204], [3.077, 1.776, -2.204], [4.615, 4.441, -2.204], [6.153, 7.105, -2.204], [6.153, 1.776, -0.317], [7.692, 4.441, -0.317], [9.23, 7.105, -0.317], [9.23, 1.776, -0.317], [10.768, 4.441, -0.317], [12.307, 7.105, -0.317], [3.077, 1.776, -0.317], [4.615, 4.441, -0.317], [6.153, 7.105, -0.317], [0.0, 0.0, 0.307], [1.538, 2.664, 0.307], [3.077, 5.329, 0.307], [3.077, 0.0, 0.307], [4.615, 2.664, 0.307], [6.153, 5.329, 0.307], [6.153, 0.0, 0.307], [7.692, 2.664, 0.307], [9.23, 5.329, 0.307], [0.0, 0.0, 2.2], [1.538, 2.664, 2.2], [3.077, 5.329, 2.2], [3.077, 0.0, 2.2], [4.615, 2.664, 2.2], [6.153, 5.329, 2.2], [6.153, 0.0, 2.2], [7.692, 2.664, 2.2], [9.23, 5.329, 2.2], [6.153, 1.776, 2.831], [7.692, 4.441, 2.831], [9.23, 7.105, 2.831], [9.23, 1.776, 2.831], [10.768, 4.441, 2.831], [12.307, 7.105, 2.831], [3.077, 1.776, 2.831], [4.615, 4.441, 2.831], [6.153, 7.105, 2.831], [6.161, 1.77, 4.696], [7.698, 4.436, 4.713], [9.229, 7.097, 4.699], [9.239, 1.777, 4.726], [10.771, 4.436, 4.725], [12.308, 7.098, 4.72], [3.065, 1.78, 4.727], [4.61, 4.443, 4.727], [6.143, 7.112, 4.732], [7.707, 0.885, 5.322], [9.239, 3.549, 5.375], [10.765, 6.207, 5.337], [1.532, 0.893, 5.411], [3.074, 3.556, 5.389], [4.612, 6.216, 5.387], [4.612, 0.886, 5.283], [6.156, 3.547, 5.315], [7.684, 6.216, 5.322], [4.63, 0.88, 7.137], [6.158, 3.535, 7.182], [7.674, 6.214, 7.194], [7.696, 0.873, 7.2], [10.75, 6.22, 7.226], [4.611, 6.209, 7.3], [9.23, 3.558, 7.28], [3.089, 3.56, 7.302], [1.537, 0.89, 7.345], [10.77, 7.993, 7.724], [4.64, 2.629, 7.809], [7.69, 2.649, 7.826], [6.16, 5.29, 7.856], [9.197, 5.343, 7.845], [3.109, -0.0, 7.827], [12.277, 5.35, 7.927], [9.211, -0.006, 7.958], [1.553, 2.686, 7.985], [8.315, 7.933, 9.624], [4.856, 2.278, 9.654], [8.84, 5.624, 9.69], [7.355, 2.645, 9.68], [6.486, 4.998, 9.722], [13.32, 7.911, 9.818], [12.136, 5.628, 9.809], [6.234, 0.245, 9.831], [1.61, 2.83, 9.887], [4.9, 5.96, 11.123], [3.555, 3.541, 11.009], [9.083, 1.911, 11.113], [10.356, 4.803, 11.175], [1.972, 0.018, 11.677], [6.696, 1.068, 12.482], [8.411, 4.445, 13.179], [11.853, 6.184, 13.272], [3.518, 2.352, 13.544], [5.456, 5.37, 14.194], [8.708, 7.343, 14.469], [0.626, 1.502, 14.322], [6.494, 2.069, 15.546], [11.03, 7.377, 15.966], [4.229, 3.467, 15.972], [6.357, 7.426, 15.877], [8.768, 3.516, 15.858], [11.098, 4.726, 16.483], [4.133, 7.328, 17.458], [2.831, 1.469, 17.437], [7.611, 5.512, 17.454], [8.635, 2.196, 18.405], [9.993, 8.202, 18.425], [5.23, 4.024, 18.559], [11.017, 4.705, 19.55], [1.746, 2.02, 19.957], [8.777, 6.184, 19.881], [6.444, 2.165, 20.224], [4.091, 6.118, 19.952], [6.43, 7.37, 20.617]]}, "structure_relaxed_in_r2scan": {"lattice_angstrom": [[9.23, 0.0, 0.0], [4.615, 7.993, 0.0], [3.85, 1.258, 37.226]], "species": ["Bi", "Bi", "Bi", "Bi", "Bi", "Bi", "Bi", "Bi", "Pt", "Pt", "Pt", "Pt", "Pt", "Pt", "Si", "Si", "Si", "Si", "Si", "Si", "Si", "Si", "Si", "C", "C", "C", "C", "C", "C", "C", "C", "C", "Si", "Si", "Si", "Si", "Si", "Si", "Si", "Si", "Si", "C", "C", "C", "C", "C", "C", "C", "C", "C", "Si", "Si", "Si", "Si", "Si", "Si", "Si", "Si", "Si", "C", "C", "C", "C", "C", "C", "C", "C", "C", "Si", "Si", "Si", "Si", "Si", "Si", "Si", "Si", "Si", "C", "C", "C", "C", "C", "C", "C", "C", "C", "Si", "Si", "Si", "Si", "Si", "Si", "Si", "Si", "Si", "C", "C", "C", "C", "C", "C", "C", "C", "C", "Si", "Si", "Si", "Si", "Si", "Si", "Si", "Si", "Si", "C", "C", "C", "C", "C", "C", "C", "C", "C", "Si", "Si", "Si", "Si", "Si", "Si", "Si", "Si", "Si", "C", "C", "C", "C", "C", "C", "C", "C", "C", "Si", "Si", "Si", "Si", "Si", "Si", "Si", "Si", "Si", "C", "C", "C", "C", "C", "C", "C", "C", "C", "Si", "Si", "Si", "Si", "Si", "Si", "Si", "Pt", "Si", "Pt", "Pt", "Pt", "Pt", "Bi", "Bi", "Bi", "Bi", "Bi", "Bi", "Bi", "Bi", "Bi", "Pt", "Pt", "Pt", "Pt", "Bi", "Bi", "Bi", "Bi", "Bi", "Bi", "Bi", "Bi", "Pt", "Pt", "Pt", "Pt", "Bi"], "cartesian_positions_angstrom": [[9.387, 0.958, -15.577], [3.606, 3.15, -15.542], [6.552, 6.361, -15.442], [5.004, 0.407, -15.414], [9.299, 4.302, -14.475], [12.102, 6.776, -13.019], [6.549, 2.328, -12.975], [2.919, 1.259, -12.868], [9.357, 1.895, -12.859], [9.271, 6.979, -12.824], [5.697, 7.228, -12.735], [11.325, 4.088, -12.72], [4.719, 4.52, -12.677], [7.337, 5.048, -12.699], [9.245, 1.794, -10.488], [9.226, 7.081, -10.47], [10.798, 4.419, -10.442], [6.106, 7.128, -10.415], [7.659, 4.499, -10.421], [4.625, 4.446, -10.378], [6.18, 1.799, -10.347], [12.291, 7.095, -10.335], [3.087, 1.752, -10.278], [9.216, 3.58, -9.834], [7.717, 0.891, -9.781], [10.754, 6.19, -9.774], [7.667, 6.26, -9.764], [4.648, 0.869, -9.764], [4.6, 6.214, -9.733], [3.095, 3.541, -9.738], [1.518, 0.9, -9.734], [6.16, 3.571, -9.73], [9.223, 3.565, -7.909], [10.759, 6.205, -7.88], [7.704, 0.888, -7.879], [7.681, 6.235, -7.876], [1.526, 0.895, -7.86], [4.61, 6.215, -7.851], [4.63, 0.878, -7.868], [6.156, 3.563, -7.854], [3.081, 3.55, -7.851], [9.218, 5.332, -7.254], [7.697, 2.665, -7.256], [10.78, 7.985, -7.251], [10.758, 2.676, -7.251], [3.076, 0.012, -7.243], [12.299, 5.326, -7.237], [4.622, 2.658, -7.24], [6.152, 5.337, -7.232], [4.613, 7.992, -7.233], [-0.002, 0.0, -5.346], [1.533, 2.67, -5.354], [3.073, 5.328, -5.347], [3.077, 0.004, -5.351], [4.617, 2.662, -5.348], [6.153, 5.333, -5.346], [6.157, -0.003, -5.354], [7.695, 2.666, -5.356], [9.225, 5.329, -5.357], [7.691, 0.89, -4.719], [9.228, 3.555, -4.719], [10.765, 6.216, -4.72], [1.538, 0.892, -4.719], [3.077, 3.55, -4.719], [4.612, 6.217, -4.715], [4.618, 0.887, -4.719], [6.155, 3.553, -4.72], [7.691, 6.22, -4.718], [7.692, 0.888, -2.831], [9.23, 3.553, -2.831], [10.768, 6.217, -2.831], [1.538, 0.888, -2.831], [3.077, 3.553, -2.831], [4.615, 6.217, -2.831], [4.615, 0.888, -2.831], [6.153, 3.553, -2.831], [7.692, 6.217, -2.831], [6.153, 1.776, -2.204], [7.692, 4.441, -2.204], [9.23, 7.105, -2.204], [9.23, 1.776, -2.204], [10.768, 4.441, -2.204], [12.307, 7.105, -2.204], [3.077, 1.776, -2.204], [4.615, 4.441, -2.204], [6.153, 7.105, -2.204], [6.153, 1.776, -0.317], [7.692, 4.441, -0.317], [9.23, 7.105, -0.317], [9.23, 1.776, -0.317], [10.768, 4.441, -0.317], [12.307, 7.105, -0.317], [3.077, 1.776, -0.317], [4.615, 4.441, -0.317], [6.153, 7.105, -0.317], [0.0, 0.0, 0.307], [1.538, 2.664, 0.307], [3.077, 5.329, 0.307], [3.077, 0.0, 0.307], [4.615, 2.664, 0.307], [6.153, 5.329, 0.307], [6.153, 0.0, 0.307], [7.692, 2.664, 0.307], [9.23, 5.329, 0.307], [0.0, 0.0, 2.2], [1.538, 2.664, 2.2], [3.077, 5.329, 2.2], [3.077, 0.0, 2.2], [4.615, 2.664, 2.2], [6.153, 5.329, 2.2], [6.153, 0.0, 2.2], [7.692, 2.664, 2.2], [9.23, 5.329, 2.2], [6.153, 1.776, 2.831], [7.692, 4.441, 2.831], [9.23, 7.105, 2.831], [9.23, 1.776, 2.831], [10.768, 4.441, 2.831], [12.307, 7.105, 2.831], [3.077, 1.776, 2.831], [4.615, 4.441, 2.831], [6.153, 7.105, 2.831], [6.16, 1.774, 4.697], [7.696, 4.439, 4.714], [9.226, 7.1, 4.702], [9.24, 1.781, 4.726], [10.769, 4.439, 4.727], [12.307, 7.103, 4.721], [3.064, 1.785, 4.73], [4.608, 4.447, 4.73], [6.14, 7.116, 4.736], [7.705, 0.89, 5.315], [9.237, 3.554, 5.37], [10.762, 6.213, 5.333], [1.531, 0.898, 5.408], [3.072, 3.561, 5.389], [4.608, 6.221, 5.387], [4.612, 0.888, 5.281], [6.153, 3.551, 5.313], [7.679, 6.219, 5.32], [4.625, 0.886, 7.132], [6.154, 3.54, 7.178], [7.67, 6.219, 7.19], [7.698, 0.887, 7.193], [10.746, 6.232, 7.224], [4.604, 6.217, 7.304], [9.227, 3.568, 7.28], [3.085, 3.566, 7.309], [1.535, 0.902, 7.348], [10.773, 8.011, 7.714], [4.636, 2.632, 7.806], [7.688, 2.657, 7.807], [6.152, 5.295, 7.862], [9.193, 5.356, 7.843], [3.108, 0.004, 7.822], [12.269, 5.358, 7.922], [9.207, 0.006, 7.95], [1.546, 2.697, 7.992], [8.314, 7.935, 9.625], [4.849, 2.261, 9.646], [8.815, 5.626, 9.683], [7.342, 2.636, 9.654], [6.465, 5.002, 9.734], [13.322, 7.944, 9.807], [12.108, 5.621, 9.802], [6.254, 0.26, 9.823], [1.613, 2.85, 9.889], [4.864, 6.016, 11.095], [3.572, 3.575, 10.985], [9.074, 1.935, 11.104], [10.329, 4.812, 11.179], [1.97, 0.025, 11.671], [6.694, 1.017, 12.493], [8.405, 4.377, 13.217], [11.88, 6.15, 13.256], [3.568, 2.4, 13.514], [5.476, 5.37, 14.163], [8.721, 7.359, 14.411], [0.738, 1.498, 14.349], [6.52, 2.012, 15.515], [11.013, 7.341, 16.01], [4.27, 3.438, 15.969], [6.383, 7.394, 15.862], [8.794, 3.476, 15.885], [11.121, 4.702, 16.494], [4.15, 7.294, 17.468], [2.868, 1.434, 17.446], [7.621, 5.505, 17.465], [8.633, 2.142, 18.428], [10.013, 8.162, 18.46], [5.225, 4.013, 18.548], [11.006, 4.66, 19.586], [1.757, 1.982, 19.963], [8.793, 6.156, 19.952], [6.435, 2.151, 20.194], [4.08, 6.084, 19.989], [6.435, 7.356, 20.582]]}}], "notes_on_the_results": {"notes": ["the search could add or remove atoms at the chemical potentials given, as if from a reservoir, and the interface energy includes what that gained; had the two crystals been their only source, with pure elements left over, the same cells would give 1.96 J/m², or less if those elements reacted in turn"]}, "run_times": ["structure search with the learned potential PET-MAD (197 atoms): 731 s on 16 vCPUs (AMD EPYC).", "r²SCAN relaxation in our DFT code (197 atoms): 204 s on 16 vCPUs (Intel Xeon).", "r²SCAN single point in our DFT code (197 atoms): 1,288 s on 16 vCPUs (Intel Xeon)."]}